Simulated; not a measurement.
{"formula": "C5H8O5Zn", "space_group": "P2_1/c", "property": "effective masses", "method": {"name": "r²SCAN+rVV10 without spin–orbit coupling or phonons, as the bare bands' conductivity masses, averaged over each edge's carriers at 300 K", "program": "The DFT code and BoltzTraP2 26.3.1"}, "notes": ["The layers lie in the bc plane.", "A carrier's mass is the harmonic mean over directions.", "The distance to the next band is the least at one k-point, among the states within 0.1 eV of the edge.", "A density-of-states mass gives the effective density of states at 300 K, and can lie under the conductivity mass where a band isn't parabolic.", "Coordinates of k are in the reciprocal axes of the conventional cell.", "The remaining notes are on the crystal's structure and ground state.", "The gap in r²SCAN+rVV10 is typically 20 to 30% too narrow, by our tests."], "caution": "Some of these results are doubtful; see the notes after them.", "values": {"electron_mass_mₑ": 18, "electron_masses_by_direction_mₑ": {"at 28° from the normal to the ab plane": 15, "along b": 19, "at 28° from a": 22}, "electron_mass_within_layers_mₑ": 18, "electron_density_of_states_mass_mₑ": 10, "effective_density_of_conduction_states_at_300_K_per_cm3": 8.1e+20, "conduction_bottom_at": "Γ", "distance_to_the_next_conduction_band_eV": 0.0, "hole_mass_mₑ": 11, "hole_masses_by_direction_mₑ": {"at 17° from c": 9.0, "along b": 11, "at 17° from the normal to the bc plane": 16}, "hole_mass_within_layers_mₑ": 10, "hole_density_of_states_mass_mₑ": 12, "effective_density_of_valence_states_at_300_K_per_cm3": 1e+21, "valence_top_at": "zone-boundary point k = (0.5, 0.5, −0.5)", "distance_to_the_next_valence_band_eV": 0.0}, "structure": {"cell": {"a": 8.482, "b": 8.509, "c": 9.413, "beta": 102.14}, "sites": [["Zn", "4e", 0.1369, 0.1531, 0.3575], ["H", "4e", 0.166, 0.5667, 0.0636], ["H", "4e", 0.2131, 0.1086, 0.6204], ["H", "4e", 0.2167, 0.6589, 0.4071], ["H", "4e", 0.3511, 0.7219, 0.0328], ["H", "4e", 0.4013, 0.5123, 0.8528], ["H", "4e", 0.4209, 0.6036, 0.4674], ["H", "4e", 0.4488, 0.6976, 0.7874], ["H", "4e", 0.4708, 0.026, 0.7734], ["C", "4e", 0.1288, 0.6335, 0.6746], ["C", "4e", 0.2472, 0.1076, 0.0861], ["C", "4e", 0.2782, 0.5662, 0.627], ["C", "4e", 0.3179, 0.6578, 0.5002], ["C", "4e", 0.4225, 0.5751, 0.7576], ["O", "4e", 0.0614, 0.5594, 0.7599], ["O", "4e", 0.0796, 0.7318, 0.1249], ["O", "4e", 0.2164, 0.0319, 0.5426], ["O", "4e", 0.2234, 0.203, 0.184], ["O", "4e", 0.2512, 0.1496, 0.9598]], "relaxed_in": "r²SCAN+rVV10", "starting_structure": "a measured one from the Crystallography Open Database"}, "ground_state": {"method": "r²SCAN+rVV10", "program": "dft", "energy_above_hull_meV_per_atom": 95, "magnetic_order": "none"}, "notes_on_the_results": {"notes": ["Two bands meet at the valence top.", "HSE06 puts the valence top at zone-boundary point k = (0.5, 0, 0), so the holes' masses may differ from these."], "on_the_method": {"known_error": "We have no test on bands as narrow as its electrons' and holes', whose masses depend strongly on the functional, and whose real carriers often hop as small polarons."}}, "run_times": {"this_property": ["r²SCAN+rVV10 single point with band energies, 6 runs (76 atoms, 18 k-points): from 13 s (bands at 1 k-point) to 3.9 min (bands at 320 k-points) on 16 vCPUs, summing to 11 min.", "BoltzTraP2, band interpolation and Boltzmann transport (76 atoms, 7 bands, 327 irreducible k-points): 3 s on 4 vCPUs (AMD EPYC).", "Together these used 2.8 vCPU-hours."]}}